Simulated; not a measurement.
{"material": "amorphous Si₃₅B₂₈Ca₂₂Al₁₅ oxide", "family": "silicate glasses and oxynitrides", "design": {"base": "Si", "second": "B", "second_percent": 28, "third": "Al", "third_percent": 15, "fourth": "Ca", "fourth_percent": 22, "nitrogen": 0}, "nominal_atomic_percent": {"Al": 5.85, "B": 10.92, "Ca": 8.58, "O": 61.01, "Si": 13.65}, "method": "One cell of this glass, which learned potentials quenched from the melt and DFT then relaxed. One cell's values scatter about the glass's. Springs kept the hot anions from pairing. So fast a quench leaves more disorder than a real glass has, and the composition may really crystallise or unmix. VASP then calculated the cells in r²SCAN+rVV10 at one k-point, without spin. A cell counts as relaxed if no force is over 0.15 eV/Å. A learned potential proposes how the ions follow a strain or a field, and directions in which it slides are pinned. That can leave one cell's modulus a fifth too high. The moduli are Voigt's averages, an upper bound. Neighbours are counted within 1.32 times the cation's usual distance to its three nearest anions, and their means are over the cations. The mean bond length averages each kind of bond's median. The formation energy is from the elements' crystals and molecules, whose runs had their own cutoff and k-meshes, with no correction. The electrons' responses are plain r²SCAN's. The spectrum is of independent electrons on a finer mesh, with the empty bands raised by HSE06's shift. Tauc's line is fitted where α is 30,000 to 200,000 per cm, and no gap is given where it ends well below the cells' lowest transitions. The index is at 633 nm, from ε∞ in a finite field, with that spectrum's dispersion.", "check_against_measurements": {"summary": "Against measurements on dense films and bulk glasses of oxides and oxynitrides, this method's mean error, and its root-mean-square error in a change, were: density 1% low and 5% (45 cases); Young's modulus 18% low and 21% (29 cases); index 1% high and 3% (34 cases); dielectric constant κ 3% low and 37% (76 cases); Tauc gap 13% low and 23% (31 cases, and 1 with no value). Over amorphous materials of all sorts, they were 1% high and 2% for 50 bond lengths, and 1% high and 13% for 53 coordination numbers. No formation energy or thermal conductivity was compared.", "properties": {"density": {"bar": "met", "least_change_taken_as_resolved": "12%"}, "Young's modulus": {"bar": "missed, with an error in a change of 21% (23% among films), against a bar of 11% and 64% for predicting no change", "least_change_taken_as_resolved": "26%"}, "refractive index": {"bar": "missed, with an error in a change of 4.1% among films, against a bar of 3.5% and 19% for predicting no change", "least_change_taken_as_resolved": "7%"}, "dielectric constant κ": {"bar": "missed, with an error in a change of 37% (45% among films), against a bar of 15% and 90% for predicting no change", "least_change_taken_as_resolved": "57%"}, "Tauc gap": {"bar": "missed, with an error in a change of 23%, against a bar of 9% and 39% for predicting no change", "least_change_taken_as_resolved": "26%"}, "mean bond length": {"bar": "missed, with an error in a change of 2.7% among films, against a bar of 2% and 22% for predicting no change", "least_change_taken_as_resolved": "4%"}, "mean coordination number": {"bar": "missed, with an error in a change of 13% (15% among films), against a bar of 10% and 69% for predicting no change", "least_change_taken_as_resolved": "17%"}}}, "atoms_in_the_cell": {"Al": 6, "B": 10, "Ca": 8, "O": 60, "Si": 14}, "density_g_per_cm3": 2.486, "youngs_modulus_gpa": 62.642, "mean_coordination": 4.368, "mean_bond_length_angstrom": 1.867, "formation_energy_ev_per_atom": -3.009, "bulk_modulus_gpa": 35.554, "shear_modulus_gpa": 25.964, "failures": [], "structure_from_the_learned_potential": {"cubic_cell_side_angstrom": 11.028, "positions_angstrom": {"Al": [[5.86, 1.573, 9.599], [1.369, 1.406, 8.265], [0.386, 5.299, 4.911], [6.339, 0.798, 6.805], [3.047, 5.666, 9.884], [1.799, 8.092, 4.457]], "B": [[4.707, 10.314, 2.675], [8.975, 5.502, 7.682], [2.611, 7.978, 10.907], [8.676, 10.097, 6.499], [8.466, 10.977, 9.591], [6.991, 8.914, 9.66], [9.626, 8.196, 1.849], [4.608, 4.467, 4.934], [0.268, 3.994, 2.484], [1.062, 8.88, 1.787]], "Ca": [[0.167, 9.695, 10.065], [1.166, 6.874, 7.646], [3.229, 6.32, 2.455], [9.453, 7.649, 5.188], [10.585, 0.56, 4.26], [5.723, 3.869, 7.473], [3.229, 1.402, 5.494], [9.139, 2.167, 7.979]], "O": [[9.745, 6.465, 7.421], [1.593, 1.308, 3.747], [0.285, 2.836, 8.399], [10.783, 8.588, 1.168], [4.468, 9.301, 1.828], [8.178, 9.599, 9.653], [5.656, 7.845, 6.085], [8.165, 0.224, 6.891], [2.033, 4.911, 8.667], [8.693, 7.574, 0.971], [4.397, 3.267, 5.405], [2.661, 2.726, 10.589], [7.932, 8.934, 6.429], [2.154, 7.251, 9.87], [4.833, 5.505, 5.821], [1.021, 4.739, 3.355], [0.505, 9.018, 7.922], [9.428, 8.38, 3.142], [3.457, 7.409, 4.54], [5.681, 2.277, 2.934], [0.9, 0.453, 6.897], [1.002, 10.187, 2.468], [5.513, 0.774, 5.195], [6.635, 8.122, 8.598], [1.603, 7.912, 2.702], [9.755, 2.264, 5.497], [7.801, 3.74, 4.236], [3.891, 7.51, 0.314], [1.973, 0.441, 9.591], [9.983, 9.96, 5.967], [4.711, 4.762, 3.556], [2.608, 5.131, 0.517], [3.622, 10.877, 3.313], [3.312, 3.156, 2.119], [7.169, 5.646, 10.935], [0.811, 3.387, 1.387], [5.411, 4.277, 1.141], [0.959, 4.53, 6.356], [1.42, 9.563, 5.33], [6.314, 3.271, 9.896], [5.749, 10.222, 7.318], [8.228, 4.514, 7.905], [0.71, 6.983, 5.259], [7.945, 5.59, 2.502], [7.461, 0.867, 9.588], [6.14, 9.012, 10.738], [9.934, 3.809, 2.616], [5.982, 10.731, 2.856], [9.675, 5.483, 4.585], [7.243, 2.437, 6.397], [2.507, 2.529, 7.44], [1.942, 8.972, 0.511], [4.759, 5.283, 9.707], [3.273, 7.213, 7.178], [5.358, 1.714, 7.944], [9.757, 0.322, 9.442], [7.844, 1.175, 4.063], [4.562, 0.882, 10.538], [6.094, 7.239, 1.66], [2.482, 0.733, 1.138]], "Si": [[5.911, 4.619, 10.65], [4.234, 7.05, 5.955], [2.993, 1.111, 10.688], [8.847, 4.678, 3.462], [6.238, 1.007, 3.789], [2.158, 0.295, 2.649], [5.232, 8.318, 0.819], [4.845, 3.542, 2.449], [2.332, 3.585, 0.887], [1.462, 3.77, 7.681], [8.225, 2.432, 5.112], [6.403, 8.808, 7.126], [7.519, 6.508, 1.251], [0.533, 9.933, 6.636]]}}, "structure_relaxed_by_dft": {"cubic_cell_side_angstrom": 10.909, "positions_angstrom": {"Al": [[5.751, 1.373, 9.585], [1.383, 1.459, 8.213], [0.393, 5.27, 4.859], [6.167, 0.667, 6.789], [3.03, 5.795, 9.772], [1.886, 8.04, 4.395]], "B": [[4.639, 10.125, 2.633], [9.022, 5.533, 7.629], [2.614, 8.059, 10.708], [8.609, 10.075, 6.376], [8.494, 10.875, 9.536], [7.172, 8.784, 9.582], [9.561, 7.982, 1.682], [4.413, 4.338, 4.852], [0.265, 3.857, 2.508], [1.08, 8.776, 1.749]], "Ca": [[0.176, 9.586, 9.921], [1.15, 6.919, 7.538], [3.51, 6.456, 2.376], [9.406, 7.633, 5.026], [10.217, 0.986, 4.12], [4.91, 3.543, 7.495], [3.038, 1.213, 5.448], [8.953, 2.285, 8.058]], "O": [[9.682, 6.545, 7.249], [1.471, 1.299, 3.732], [0.287, 2.854, 8.362], [10.755, 8.365, 1.06], [4.523, 9.007, 1.87], [8.367, 9.464, 9.579], [5.786, 7.462, 6.103], [8.026, 0.256, 6.853], [1.968, 4.987, 8.632], [8.671, 7.344, 0.762], [4.123, 3.103, 5.18], [2.678, 2.756, 10.457], [7.956, 8.852, 6.307], [2.014, 7.328, 9.751], [4.521, 5.284, 5.853], [1.008, 4.606, 3.361], [0.443, 9.047, 7.749], [9.27, 8.176, 2.952], [3.54, 7.375, 4.55], [5.601, 2.242, 2.877], [1.012, 0.575, 6.768], [0.871, 10.042, 2.452], [5.352, 0.694, 5.17], [6.829, 7.951, 8.551], [1.716, 7.839, 2.645], [9.467, 2.419, 5.664], [7.586, 3.806, 4.31], [3.952, 7.554, 0.017], [1.981, 0.445, 9.487], [9.905, 10.061, 5.767], [4.688, 4.738, 3.519], [2.627, 5.209, 0.523], [3.506, 10.685, 3.187], [3.225, 3.166, 2.093], [7.143, 5.428, 10.65], [0.742, 3.443, 1.295], [5.347, 4.226, 1.085], [0.927, 4.542, 6.325], [1.551, 9.519, 5.265], [6.13, 3.097, 9.716], [5.7, 9.906, 7.201], [8.402, 4.504, 7.974], [0.76, 6.954, 5.163], [7.971, 5.329, 2.296], [7.38, 0.75, 9.572], [6.285, 8.992, 10.626], [9.843, 3.474, 2.809], [5.897, 10.601, 2.836], [9.578, 5.451, 4.481], [6.89, 2.45, 6.488], [2.558, 2.643, 7.463], [2.039, 9.03, 0.533], [4.672, 5.183, 9.521], [3.32, 7.201, 7.219], [5.089, 1.377, 7.979], [9.743, 0.456, 9.379], [7.686, 1.25, 4.152], [4.491, 0.79, 10.653], [6.074, 7.015, 1.474], [2.243, 0.832, 1.148]], "Si": [[5.82, 4.482, 10.443], [4.24, 6.914, 5.979], [2.925, 1.124, 10.638], [8.742, 4.534, 3.457], [6.102, 0.996, 3.787], [2.011, 0.276, 2.627], [5.302, 8.22, 0.7], [4.766, 3.513, 2.405], [2.291, 3.658, 0.848], [1.422, 3.827, 7.668], [7.929, 2.528, 5.263], [6.48, 8.554, 7.062], [7.514, 6.273, 1.078], [0.557, 9.963, 6.462]]}}, "run_times": ["melt and quench on the learned potential PET-MAD-S 1.6 (with VASP's single points, to correct its pressure), 6 runs (98 to 102 atoms): 2,841 to 8,185 s each on 4 vCPUs (AMD EPYC, Intel Xeon).", "r²SCAN+rVV10 relaxation in VASP, 6 runs (98 to 102 atoms): 354 to 1,032 s each on 16 vCPUs (AMD EPYC, Intel Xeon).", "r²SCAN response to a field in VASP, 4 runs (98 to 100 atoms): 1,713 to 2,471 s each on 16 vCPUs (AMD EPYC).", "r²SCAN+rVV10 force constants in VASP, 4 runs (98 to 100 atoms): 540 to 952 s each on 16 vCPUs (AMD EPYC, Intel Xeon).", "r²SCAN+rVV10 elastic constants in VASP, 6 runs (98 to 102 atoms): 854 to 1,527 s each on 16 vCPUs (AMD EPYC, Intel Xeon).", "HSE06 levels in VASP, 4 runs (98 to 100 atoms): 184 to 236 s each on 16 vCPUs (AMD EPYC).", "r²SCAN optical spectrum in VASP, 4 runs (98 to 100 atoms): 347 to 797 s each on 16 vCPUs (AMD EPYC, Intel Xeon).", "r²SCAN response to a field in VASP (again, by damped steps, as the Born charges had missed their sum rule), 2 runs (100 atoms): 1,430 to 1,923 s each on 16 vCPUs (AMD EPYC, Intel Xeon)."]}